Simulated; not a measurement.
{"formula": "Pd2HfAl", "space_group": "Fm-3m", "property": "sound speeds, the Debye temperature, and rough estimates of the thermal conductivity", "method": {"name": "Christoffel's equation for sound, starting from the crystal as relaxed in LAK", "program": "VASP 6.6.1", "run_in": "LAK", "by_quantity": ["Debye temperature, longitudinal speed of sound, transverse speed of sound: LAK, from the elastic constants"], "in_general": "The elastic constants, from strained cells in the ground state's own method, give the speeds and the Debye temperature. Cahill's model gives the conductivity of a glass, and Slack's formula a rough one for the crystal, with no scattering calculated and the anharmonicity guessed from Poisson's ratio. In our test on 51 measured crystals, with r²SCAN's elastic constants, Slack's was typically off by a factor of 2.6, either way. The ground state's own program gives the stresses. Our own scripts fit the elastic constants to them, and apply the published formulas."}, "caution": "Some of these results are doubtful; see the notes after them.", "structure": {"cell": {"a": 6.466}, "sites": [["Pd", "8c", 0.25, 0.25, 0.25], ["Hf", "4a", 0, 0, 0], ["Al", "4b", 0.5, 0.5, 0.5]], "relaxed_in": "LAK", "starting_structure": "a calculated one from the Materials Project"}, "values": {"longitudinal_sound_speed_of_a_polycrystal_in_km/s": 4.24, "shear_sound_speed_of_a_polycrystal_in_km/s": 1.54, "Debye_mean_of_the_sound_speeds_in_km/s": 1.75, "highest_sound_speed_in_any_direction_in_km/s": 4.33, "lowest_sound_speed_in_any_direction_in_km/s": 1.31, "acoustic_impedance_of_a_polycrystal_in_MRayl": 43.5, "Debye_temperature_from_the_elastic_constants_in_K": 203, "least_lattice_thermal_conductivity_at_300_K_by_Cahill's_model_in_W/(m_K)": 0.58, "lattice_thermal_conductivity_at_300_K_by_Slack's_formula_in_W/(m_K)": null}, "notes_on_the_results": {"notes": ["Sound, from the elastic constants by VASP's LAK: in a polycrystal 4.24 km/s lengthwise and 1.54 in shear, from a bulk modulus of 152 GPa, a shear modulus of 24.5 GPa and a density of 10.28 g/cm³. Its acoustic impedance is 43.5 MRayl.", "The three waves' speeds in km/s are 4.13, 1.72 and 1.72 along a. Over all directions they range from 1.31 to 4.33.", "Debye temperature: 203 K, from a mean speed of 1.75 km/s, which is over the single crystal's directions and weights the slowest waves most.", "Cahill's model gives 0.58 W/(m K) at 300 K for the conductivity that its lattice would have as a glass, which is roughly the least that it could have.", "In LAK it is a metal, whose electrons carry and scatter heat, so Slack's estimate is left out.", "A strain moves atoms by up to 0.07 Å, so a constant may depend on the strain's size."]}, "run_times": {"this_calculation": ["The learned potential PET-OMat, finite-difference Hessian to precondition DFT's relaxation, 3 runs (4 atoms): 1 to 7 s each on 4 vCPUs (Intel Xeon), summing to 15 s.", "VASP, LAK relaxation in a fixed cell for the elastic constants, 3 runs (4 atoms, 16×16×16 k-mesh): from 2.7 min (1 step) to 39 min (6 steps) on 16 vCPUs, summing to 68 min.", "VASP, LAK single point for the elastic constants (4 atoms, 16×16×16 k-mesh): 3.2 min on 4 vCPUs (Intel Xeon).", "Together these used 18 vCPU-hours."]}}